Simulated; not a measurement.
{"formula": "LaY3Mg", "space_group": "C2/m", "property": "Bader charges", "method": {"name": "r²SCAN, with Bader's analysis of the density", "program": "our DFT code", "known_error": "In our tests on over 100 crystals, our DFT code's and VASP's mean charges of an element differed by 0.01 e in the median, and by about 0.3 e at most, in perchlorates, where our DFT code's match a calculation with all the electrons."}, "notes": ["Sites are numbered by element in the order of the structure's list, and are given only where an element's atoms differ by 0.05 e or more.", "A Bader charge is not an oxidation state: in a salt it's usually smaller, and in an alloy it also counts how the atoms share the space.", "Our own script averages the atoms' charges, and gives any maximum of the density on a bond between two like atoms of a non-metal or metalloid to those atoms.", "Electrons between the atoms, as in an electride, count as an atom's unless the density has a maximum there.", "The remaining notes are on the crystal's structure and ground state.", "r²SCAN can give a metal moments that are too large, or that the real one lacks, and can choose the wrong order."], "values": {"mean_charges_e": {"La": 0.3, "Y": 0.22, "Mg": -0.94}, "charges_of_unlike_sites_e": {"Y1": 0.21, "Y2": 0.53, "Y3": -0.07}, "mean_basin_volumes_Å3": {"La": 35.2, "Y": 31.8, "Mg": 31.6}, "electrons_outside_the_atoms_per_formula_unit": 0.03}, "structure": {"cell": {"a": 13.328, "b": 3.788, "c": 12.9, "beta": 93.27}, "sites": [["La", "4i", 0.2344, 0, 0.2523], ["Y", "4i", 0.0347, 0, 0.6871], ["Y", "4i", 0.1443, 0, 0.9514], ["Y", "4i", 0.3641, 0, 0.5208], ["Mg", "4i", 0.4512, 0, 0.873]], "relaxed_in": "r²SCAN", "starting_structure": "a calculated one from the Alexandria database"}, "ground_state": {"method": "r²SCAN", "program": "our DFT code", "energy_above_hull_meV_per_atom": 31, "magnetic_order": "antiferromagnetic"}, "notes_on_the_results": {"notes": ["The density has maxima away from the nuclei, whose 0.03 electrons per formula unit belong to no atom."]}, "run_times": {"this_property": ["Our DFT code, r²SCAN single point with Bader charges (20 atoms, 162 k-points, spin-polarised): 2.7 min on 16 vCPUs (AMD EPYC)."]}}